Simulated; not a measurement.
{"formula": "BiCuP2Se6", "space_group": "R-3", "property": "Seebeck coefficient against doping and temperature", "of": {"carriers": "holes"}, "method": {"name": "Boltzmann equation at a constant relaxation time, on r²SCAN's bands with spin–orbit coupling and without rVV10", "program": "The DFT code and BoltzTraP2 26.3.1", "known_error": "In our only tests with gaps over 1 eV in r²SCAN, on three oxides and TiCoSb, whose gaps reach 2.2 eV, it fell short of all 14 measured coefficients, typically by a third. Our checks add no k-points between the lines that a note describes, so a value can occasionally be off by several times what they show, above all where many bands cross near an edge, as in a supercell."}, "notes": ["Each mass is that of one parabolic band with as many holes and the same conductivity or Seebeck coefficient. Those are of the holes alone, and count the undoped crystal's own among them.", "The values without an axis are for grains of all orientations side by side.", "While one sign of carrier conducts, the coefficient depends on how the relaxation time changes with energy, and not on its length. The second set of values has scattering in proportion to the density of states, which in doped crystals missed measurements by more, nearly always falling short, and sometimes had the wrong sign.", "The highest power factor is sought among the dopings of 10¹⁷ to 10²¹ per cm³ that give the coefficient the carriers' own sign, and leave the Fermi level within 0.5 eV of the gap.", "Doping only moves the Fermi level in the static crystal's bands, which is crude at 10²¹ per cm³. Phonon drag and polarons are left out, and whether the crystal can be so doped or so heated isn't calculated.", "The remaining notes are on the crystal's structure and ground state.", "r²SCAN+rVV10 puts Cu's and Ag's filled d levels too high, so such a compound's gap is typically 0.6 to 1.1 eV too narrow, and can close.", "With spin–orbit coupling a gap in r²SCAN+rVV10 is usually too narrow, so it needn't be nearer the real one than the gap without."], "caution": "Some of these results are doubtful; see the notes after them.", "structure": {"cell": {"a": 6.569, "c": 40.469}, "sites": [["Bi", "6c", 0, 0, 0.0909], ["Cu", "6c", 0, 0, 0.3837], ["P", "6c", 0, 0, 0.2205], ["P", "6c", 0, 0, 0.2765], ["Se", "18f", 0.0059, 0.3544, 0.3723], ["Se", "18f", 0.0093, 0.6245, 0.1272]], "relaxed_in": "r²SCAN+rVV10", "starting_structure": "a calculated one from the Open Quantum Materials Database"}, "values": {"net_doping_per_cm3": [1e+18, 1e+19, 1e+20, 1e+21], "seebeck_coefficient_microvolt_per_K": {"300 K": [641, 443, 245, 55], "600 K": [700, 501, 303, 112], "900 K": [664, 540, 342, 149]}, "seebeck_coefficient_with_scattering_by_density_of_states_microvolt_per_K": {"300 K": [624, 425, 227, 36], "600 K": [675, 477, 278, 80], "900 K": [223, 505, 314, 117]}, "seebeck_coefficient_by_axis_microvolt_per_K": {"a": {"300 K": [646, 448, 250, 61], "600 K": [705, 507, 309, 117], "900 K": [655, 545, 348, 155]}, "c": {"300 K": [628, 430, 230, 29], "600 K": [680, 482, 283, 90], "900 K": [700, 519, 321, 126]}}, "conductivity_over_relaxation_time_1e18_per_ohm_m_s": {"300 K": [0.021, 0.21, 2.0, 15], "600 K": [0.015, 0.15, 1.5, 12], "900 K": [0.012, 0.11, 1.1, 9.1]}, "conductivity_over_relaxation_time_by_axis_1e18_per_ohm_m_s": {"a": {"300 K": [0.023, 0.23, 2.3, 18], "600 K": [0.018, 0.17, 1.7, 14], "900 K": [0.014, 0.13, 1.3, 11]}, "c": {"300 K": [0.017, 0.17, 1.6, 9.1], "600 K": [0.011, 0.1, 1.0, 6.9], "900 K": [0.0073, 0.071, 0.69, 5.2]}}, "undoped_seebeck_coefficient_microvolt_per_K": {"600 K": -471, "900 K": -272}, "undoped_seebeck_coefficient_with_scattering_by_density_of_states_microvolt_per_K": {"600 K": -971, "900 K": -623}, "undoped_seebeck_coefficient_by_axis_microvolt_per_K": {"a": {"600 K": -568, "900 K": -339}, "c": {"600 K": 375, "900 K": 353}}, "undoped_conductivity_over_relaxation_time_1e18_per_ohm_m_s": {"600 K": 6.4e-05, "900 K": 0.0052}, "undoped_conductivity_over_relaxation_time_by_axis_1e18_per_ohm_m_s": {"a": {"600 K": 8.6e-05, "900 K": 0.0071}, "c": {"600 K": 2e-05, "900 K": 0.0015}}, "undoped_carriers_of_each_sign_per_cm3": {"600 K": 1200000000000000.0, "900 K": 1.5e+17}, "fermi_level_below_the_valence_band_top_eV": {"300 K": [-0.14, -0.08, -0.02, 0.09], "600 K": [-0.33, -0.21, -0.09, 0.06], "900 K": [-0.54, -0.36, -0.18, 0.02]}, "conductivity_mass_in_electron_masses": {"300 K": [1.3, 1.3, 1.4, 1.9], "600 K": [1.9, 1.9, 1.9, 2.4], "900 K": [2.5, 2.5, 2.6, 3.1]}, "seebeck_mass_in_electron_masses": {"300 K": [3.1, 3.1, 3.0, 1.8], "600 K": [2.5, 2.5, 2.4, 2.1], "900 K": [2.2, 2.2, 2.2, 2.0]}, "highest_power_factor_over_relaxation_time_1e10_W_per_m_K2_s": {"300 K": 14, "600 K": 19, "900 K": 22}, "doping_at_that_power_factor_per_cm3": {"300 K": 2e+20, "600 K": 4e+20, "900 K": 6e+20}, "seebeck_coefficient_at_that_power_factor_microvolt_per_K": {"300 K": 182, "600 K": 188, "900 K": 190}, "gap_of_these_bands_eV": 1.22}, "ground_state": {"method": "r²SCAN+rVV10", "program": "dft", "energy_above_hull_meV_per_atom": 5, "magnetic_order": "none"}, "notes_on_the_results": {"notes": ["The undoped crystal's own electrons and holes change the coefficient by 10 μV/K or more up to 10¹⁸ per cm³ at 900 K, and the second set's often at heavier doping and lower temperature too. Those values hang on the gap, and on giving electrons and holes the same relaxation time. r²SCAN usually makes a gap too narrow.", "The bands have a gap of 1.22 eV, against a gap of 1.46 eV without spin–orbit coupling.", "The sums count the calculated bands' states within 1.2 eV of the band edges, with BoltzTraP2's limit on the Fermi function's argument (fd._FD_XMAX) set to 60. For the second set, our script finds the mean squared velocity at each energy in bins of 0.005 meV, on up to eight randomly shifted k-meshes.", "BoltzTraP2 interpolated the bands from 409 k-points that symmetry leaves distinct, and misses further points near the edges by about 1 meV. The crystal's lattice planes lie up to 13.5 Å apart, so each k-point near a band edge was put on a line of 16 across the zone, at right angles to those planes. As a check, the sums were repeated with lines of half as many, and with a Fourier series that is smoother from one line to the next, each time with other random shifts. That changes the given tables of Seebeck coefficients and conductivities by 2% or less, with a coefficient's size taken as at least 86 μV/K and at most 500.", "The undoped values hang on the gap, and the coefficient above all on the assumption that electrons and holes have the same relaxation time. At 600 K they hold only for a perfect crystal, since a real one's defects can outnumber so few carriers. At 300 K so few carriers cross the gap that they aren't given.", "The remaining notes are on the crystal's structure and ground state.", "The ground state's band edges weren't searched for again with spin–orbit coupling, so its gap with that may be too wide."]}, "run_times": {"this_property": ["r²SCAN single point (20 atoms, 25 k-points): 14 s on 4 vCPUs (AMD EPYC).", "r²SCAN single point (20 atoms, 98 k-points): 10 s on 16 vCPUs (AMD EPYC).", "r²SCAN single point with band energies, 3 runs (20 atoms, 25 k-points): from 8 s (bands at 19 k-points) to 14 s (bands at 26 k-points) on 16 vCPUs (AMD EPYC), summing to 32 s.", "r²SCAN+SOC single point with band energies, 3 runs (20 atoms, 25 k-points): from 20 s (bands at 10 k-points) to 1.9 min (bands at 111 k-points) on 16 vCPUs (AMD EPYC), summing to 2.8 min.", "r²SCAN+SOC single point with band energies, 3 runs (20 atoms, 25 k-points): from 3.6 min to 3.8 min (both of those: bands at 105 k-points) on 16 vCPUs (Intel Xeon), summing to 11 min.", "BoltzTraP2, band interpolation and Boltzmann transport, 3 runs (20 atoms, 18 bands): from 15 s (205 irreducible k-points) to 22 s (409 irreducible k-points) on 4 vCPUs (AMD EPYC), summing to 55 s.", "Together these used 3.9 vCPU-hours."]}}